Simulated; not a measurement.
{"formula": "Rb3ZrS3", "space_group": "C2/m", "property": "Bader charges", "method": {"name": "r²SCAN+rVV10, with Bader's analysis of the density", "program": "our DFT code", "known_error": "In our tests on over 100 crystals, our DFT code's and VASP's mean charges of an element differed by 0.01 e in the median, and by about 0.3 e at most, in perchlorates, where our DFT code's match a calculation with all the electrons."}, "notes": ["A Bader charge is not an oxidation state: in a salt it's usually smaller, and in an alloy it also counts how the atoms share the space.", "Our own script averages the atoms' charges, and gives any maximum of the density on a bond between two like atoms of a non-metal or metalloid to those atoms."], "caution": "The crystal's structure or ground state is in some doubt; see the notes after the results.", "structure": {"cell": {"a": 8.938, "b": 13.39, "c": 7.955, "beta": 102.62}, "sites": [["Rb", "4g", 0, 0.1725, 0], ["Rb", "4h", 0, 0.266, 0.5], ["Rb", "4i", 0.3859, 0, 0.1462], ["Zr", "4i", 0.166, 0, 0.6386], ["S", "4i", 0.0997, 0, 0.314], ["S", "8j", 0.2056, 0.3522, 0.2249]], "relaxed_in": "r²SCAN+rVV10", "starting_structure": "a calculated one from the Open Quantum Materials Database"}, "values": {"mean_charges_e": {"Rb": 0.8, "Zr": 1.73, "S": -1.38}, "mean_basin_volumes_Å3": {"Rb": 30.2, "Zr": 18.7, "S": 40.7}}, "ground_state": {"method": "r²SCAN+rVV10", "program": "our DFT code", "energy_above_hull_meV_per_atom": 45, "magnetic_order": "none"}, "notes_on_the_results": {"notes": ["The remaining notes are on the crystal's structure and ground state.", "At its size, the gap in r²SCAN+rVV10 is typically 20 to 40% too narrow, by our tests, and can be under half the real one."]}, "run_times": {"this_property": ["Our DFT code, r²SCAN+rVV10 single point with Bader charges (14 atoms, 96 k-points): 22 s on 16 vCPUs (Intel Xeon)."]}}